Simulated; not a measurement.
{"fragment": "Mo((CH3)3CNH2)((CH3)3CN)(NH2)", "formula": "MoC8H22N3", "face": "β-Mo₂N(001)", "about": "Part of a network of reactions for the thermal atomic layer deposition of Mo2N on itself. The slab was cut from the crystal at rev-vdW-DF2's lattice (a = 4.244, c = 7.987 Å), and is 10.3 Å thick, with its lowest 67% of atoms held and Mo and N outermost. In rev-vdW-DF2 it had the lowest surface energy of 12 endings with the film's own formula, of 8 low-index faces that aren't polar, each in its smallest cell. In rev-vdW-DF2's tests of this slab with Cl, CO and an adatom, a finer k-mesh than the energies' moved an energy of adsorption by up to 0.03 eV (1.3%), a wider cell (where the site was the same) by 0.01 eV (0.4%), and more held layers by 0.01 eV (0.6%), where the percentages are of those energies' mean size. In rev-vdW-DF2 3.5% of the bulk crystal's phonon modes are imaginary, down to 125i cm⁻¹, so it may distort, though this slab didn't. By that functional's static energies this ending would take up more N wherever the film is stable, so a lone fragment here binds to a face that would probably be partly covered. Vibrations are taken on a rigid slab, so by the reduced mass the stretch of a bond to one of its N, other than H's, can be a quarter or more too low. The film is taken to be this form of the crystal, though it may grow in another, or be amorphous.", "method": "Plane-wave PAW DFT. rev-vdW-DF2 made the structures and vibrations, from starts that learned potentials proposed, and r²SCAN+rVV10, optB88-vdW and RPBE are single points on those structures. optB88-vdW is close kin to rev-vdW-DF2, so their agreement shows little, and RPBE has no dispersion, so it binds large fragments too weakly. A star marks what is adsorbed. Each fragment is alone in its cell on a clean face, where a film that grows is crowded and rough. Energies are electronic, with no zero-point energy unless they say so. The slab is Mo108N54, with its lowest 108 atoms held, in a cell of 1.62 nm² by 30 Å, with a dipole correction. Its k-mesh is 2×2 shifted for structures and 2×2 shifted for energies, which are extrapolated from a Gaussian smearing of 0.2 eV. Each energy had a search for lower electronic states. rev-vdW-DF2's also tested for a magnet, and the other methods have spin only where it found one. Free molecules and solids were relaxed in rev-vdW-DF2 too, in cells and meshes of their own, and each method has one cutoff for them and the slab. Atoms count as bonded within 1.22 times the sum of their covalent radii plus 0.1 Å, and hollows of different stacking aren't told apart. Wavenumbers are with the slab held still, so by the reduced mass the stretch of a bond to one of its atoms is too low, by up to about half where that atom is much the lighter.", "search": "The learned potential PET-MAD relaxed 112 starts, which were made by docking it at random sites. It then tried 96 changes to the lowest. Another learned potential relaxed 144 more starts. DFT relaxed 4 of the proposed structures.", "known_errors": ["Against 9 binding energies of H, O and small molecules on Ru, Rh and Ir, derived from measurements, the mean absolute error was 0.33 eV (29% of the mean size) in rev-vdW-DF2, 0.49 (43%) in r²SCAN+rVV10, 0.33 (29%) in optB88-vdW and 0.29 (25%) in RPBE. In rev-vdW-DF2, all of them were too strong. RPBE's error is mostly that of NH₃ and two alkanes, which it binds too weakly or not at all. In rev-vdW-DF2, 7 differences between them of over 0.2 eV (0.61 on average) were 25% off, and 100% had the right sign. So rev-vdW-DF2 missed our pass mark (0.2 eV and 25%, with differences under 50% off and 85% right in sign). Trends between faces are barely tested. No measured case had a halogen, a precursor or a large ligand, or was on Mo or a compound.", "In all 26 whole reactions that were checked against tabulated enthalpies (of metal halides, carbonyls and RuO₄), all four methods put the way from the gaseous precursor to the film too far uphill, by a mean 1.6 to 1.9 eV a molecule (47% to 57% of the mean size). Their spread doesn't show this error, and how it's shared among the steps is unknown.", "A random 75 early fragments were searched again, about three times as hard and from another seed. In rev-vdW-DF2 that found a state over 0.1 eV lower (3% of a mean formation energy) in 6 of them, by at most 0.8 eV. The larger ones among them had had about 50 to 65 starts on PET-MAD, where later ones have 112."], "first_starts_that_became_something_else_on_PET-MAD": {"Mo((CH3)3CN)(NH2)* + (CH3)3CNH2*": 3}, "formation_energy_eV": {"reaction": "Mo(solid) + 8 CH4(g) + 3 NH3(g) → Mo((CH3)3CNH2)((CH3)3CN)(NH2)* + 9.5 H2(g)", "rev-vdW-DF2": 2.4, "r²SCAN+rVV10": 2.81, "optB88-vdW": 2.11, "RPBE": 6.56, "range": "4.45 eV, 128% of their mean size (0.70 eV without RPBE)", "signs": "agree"}, "in_rev-vdW-DF2": {"bonded": "Mo to 4 Mo; N to 1 Mo (×2)", "bonds_to_the_slab_Å": {"Mo1–Mo(s)": [2.5, 2.78, 2.88, 2.9], "N31–Mo(s)": [2.08], "N32–Mo(s)": [2.15]}, "own_bonds_Å": {"C2–C6": 1.53, "C6–C7": 1.53, "C6–C11": 1.53, "Mo1–N15": 2.33, "C6–N15": 1.51, "C18–C22": 1.54, "C22–C23": 1.54, "C22–C27": 1.54, "Mo1–N31": 1.91, "C22–N31": 1.47, "Mo1–N32": 2.13}, "bader_charge_e": -0.39, "bader_charges_e": {"Mo1": 0.92, "C2": 0.01, "C6": 0.31, "C7": 0.02, "C11": 0.01, "N15": -0.99, "C18": 0.02, "C22": 0.38, "C23": -0.06, "C27": 0.03, "N31": -1.1, "N32": -1.19}, "work_function_eV": {"clean": 4.16, "with_it": 2.92}, "d_band_centre_of_the_bonded_atoms_when_clean_eV": -0.31, "largest_move_of_a_slab_atom_Å": 0.16, "wavenumbers_cm-1": "47 53 60 72 80 91 114 141 154 156 166 186 202 204 220 227 243 248 276 299 307 324 340 355 380 391 399 418 431 488 495 503 529 569 583 604 700 726 741 775 860 874 890 904 916 932 933 969 985 990 993 1006 1074 1111 1143 1177 1179 1193 1242 1287 1309 1338 1346 1350 1362 1377 1397 1416 1420 1423 1424 1429 1435 1442 1442 1455 1456 1480 1492 1569 2775 2839 2911 2917 2921 2927 2934 2983 2984 2984 2990 2993 3000 3006 3009 3010 3012 3017 3310 3330 3390 3410", "poses_and_their_eV_above_it_on_the_structures_mesh": [["Mo to 4 Mo; N to 1 Mo (×2)", 0.0], ["Mo to 4 Mo; N to 1 Mo (×2)", 0.05]], "structure_Å": "Mo1 0.00 0.00 1.61; C2 -0.61 3.27 3.49; H3 -0.40 4.33 3.69; H4 -0.68 3.14 2.40; H5 -1.60 3.03 3.92; C6 0.49 2.39 4.07; C7 0.52 2.53 5.60; H8 1.31 1.89 6.04; H9 0.73 3.57 5.89; H10 -0.44 2.24 6.04; C11 1.85 2.77 3.48; H12 2.66 2.15 3.90; H13 1.84 2.66 2.38; H14 2.08 3.82 3.71; N15 0.19 0.95 3.73; H16 0.90 0.37 4.21; H17 -0.70 0.72 4.17; C18 -1.95 -1.72 3.88; H19 -2.61 -2.15 4.65; H20 -1.47 -2.54 3.33; H21 -1.16 -1.17 4.41; C22 -2.75 -0.84 2.90; C23 -3.91 -1.71 2.38; H24 -3.52 -2.65 1.92; H25 -4.52 -1.11 1.67; H26 -4.57 -2.03 3.19; C27 -3.39 0.36 3.62; H28 -4.08 0.02 4.42; H29 -2.64 1.02 4.08; H30 -3.96 0.97 2.90; N31 -1.87 -0.33 1.84; N32 2.09 -0.27 1.88; H33 2.45 -1.18 2.20; H34 2.65 0.47 2.32; Mo(s) -2.07 -0.26 -0.23; Mo(s) 2.17 -0.23 -0.27; Mo(s) 0.03 1.76 -0.17; Mo(s) 0.10 -2.24 -0.22"}, "run_times": ["a search for a fragment's poses with the learned potential PET-MAD (196 atoms): 1,828 s on 16 vCPUs (AMD EPYC).", "relaxations with a learned potential, and not DFT (196 atoms): 42 s on one shared H100.", "rev-vdW-DF2 relaxation of a slab, 5 runs (162 to 196 atoms): 446 to 4,238 s each on 16 vCPUs (AMD EPYC, Intel Xeon).", "rev-vdW-DF2 single point on a slab, with a search for lower electronic states, 3 runs (162 to 196 atoms): 199 to 875 s each on 16 vCPUs (AMD EPYC, Intel Xeon).", "r²SCAN+rVV10 single point on a slab, with a search for lower electronic states, 2 runs (162 to 196 atoms): 519 to 862 s each on 16 vCPUs (Intel Xeon).", "optB88-vdW single point on a slab, with a search for lower electronic states, 2 runs (162 to 196 atoms): 121 to 334 s each on 16 vCPUs (AMD EPYC, Intel Xeon).", "RPBE single point on a slab, with a search for lower electronic states, 2 runs (162 to 196 atoms): 101 to 308 s each on 16 vCPUs (Intel Xeon).", "rev-vdW-DF2 force constants of an adsorbate by finite differences in the DFT code, 6 runs (196 atoms): 1,853 to 10,173 s each on 16 vCPUs (AMD EPYC, Intel Xeon)."]}